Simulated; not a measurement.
{"formula": "TiNiSn", "space_group": "F-43m", "property": "relaxed structure and ground state", "method": {"name": "PBE+D3", "program": "dft", "in_general": "The crystal is relaxed with density functional theory in a plane-wave PAW code, using PBE+D3, with spin. That is PBE, a GGA functional, with the D3(BJ) correction for dispersion forces. DFT starts from a learned potential's guess (PET-MAD or PET-OMat) where that lies near the starting structure, and from the starting structure too where the guess goes far. A few collinear magnetic orders are tried wherever a moment survives, and the relaxation keeps the starting symmetry unless such an order lowers it. All this is at 0 K, for perfectly ordered crystals, without zero-point energy, spin–orbit coupling or a Hubbard U."}, "structure": {"cell": {"a": 5.88}, "sites": [["Ti", "4a", 0, 0, 0], ["Ni", "4c", 0.25, 0.25, 0.25], ["Sn", "4b", 0.5, 0.5, 0.5]], "relaxed_in": "PBE+D3", "starting_structure": "a calculated one from the Materials Project", "before_relaxation": {"space_group": "F-43m", "cell": {"a": 5.907}, "sites": [["Ti", "4a", 0, 0, 0], ["Ni", "4c", 0.25, 0.25, 0.25], ["Sn", "4b", 0.5, 0.5, 0.5]]}}, "values": {"volume_Å3_per_atom": 16.94, "density_g_per_cm3": 7.36, "formation_energy_eV_per_atom": -0.547, "band_gap_eV": 0.47, "least_direct_gap_eV": 1.22, "magnetic_order": "none"}, "notes_on_the_results": {"notes": ["Relaxed TiNiSn: space group F-43m, 3 atoms in the primitive cell, 16.94 Å³ per atom, 7.36 g/cm³", "Neighbours: Ti has 4 Ni at 2.55 Å and 6 Sn at 2.94 Å. Ni has 4 Sn at 2.55 Å and 4 Ti at 2.55 Å. Sn has 4 Ni at 2.55 Å and 6 Ti at 2.94 Å.", "Formation energy: −0.547 eV per atom, from ω-Ti (space group P6/mmm; PBE+D3 puts this form 15 meV per atom lower than hcp Ti), ferromagnetic fcc Ni (space group Fm-3m) and white Sn (space group I4_1/amd; PBE+D3 puts this form 49 meV per atom lower than grey Sn).", "Magnetism: no moments survive from a start with parallel spins.", "Band gap (PBE+D3): 0.47 eV, indirect, from Γ to X. The least direct gap is 1.22 eV, at X."]}, "run_times": {"this_calculation": ["PBE+D3 single point, 3 runs (3 atoms): from 1 s (9×9×9 k-mesh) to 2 s (1,024 k-points) on 4 vCPUs (Intel Xeon), summing to 5 s.", "PBE+D3 relaxation (3 atoms, 7×7×7 k-mesh, 4 steps): 5 s on 4 vCPUs (Intel Xeon).", "PBE+D3 single point with band energies, 3 runs (3 atoms, 432 k-points): from 1 s (bands at 19 k-points) to 2 s (bands at 17 k-points) on 4 vCPUs (Intel Xeon), summing to 5 s.", "s-dftd3, D3 dispersion energies at several volumes (3 atoms): 1 s on 4 vCPUs (AMD EPYC).", "Together these used 64 vCPU-seconds."]}}